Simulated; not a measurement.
{"formula": "Hf3Co2Ir", "space_group": "P4/mmm", "property": "Bader charges", "method": {"name": "r²SCAN, with Bader's analysis of the density", "program": "our DFT code", "known_error": "In our tests on over 100 crystals, our DFT code's and VASP's mean charges of an element differed by 0.01 e in the median, and by about 0.3 e at most, in perchlorates, where our DFT code's match a calculation with all the electrons."}, "notes": ["Sites are numbered by element in the order of the structure's list, and are given only where an element's atoms differ by 0.05 e or more.", "A Bader charge is not an oxidation state: in a salt it's usually smaller, and in an alloy it also counts how the atoms share the space.", "Our own script averages the atoms' charges, and gives any maximum of the density on a bond between two like atoms of a non-metal or metalloid to those atoms.", "Electrons between the atoms, as in an electride, count as an atom's unless the density has a maximum there.", "The values leave out spin–orbit coupling.", "The remaining notes are on the crystal's structure and ground state.", "r²SCAN puts the magnetic metals Cr, Fe and Co too low in energy beside many of their compounds, so one that has been made can seem unstable, most of all where that element is among its competing phases.", "r²SCAN can give a metal moments that are too large, or that the real one lacks, and can choose the wrong order."], "values": {"mean_charges_e": {"Hf": 1.5, "Co": -1.3, "Ir": -1.9}, "charges_of_unlike_sites_e": {"Hf1": 1.38, "Hf2": 1.56}, "mean_basin_volumes_Å3": {"Hf": 13.6, "Co": 17.7, "Ir": 22.7}}, "structure": {"cell": {"a": 3.217, "c": 9.553}, "sites": [["Hf", "1a", 0, 0, 0], ["Hf", "2g", 0, 0, 0.3272], ["Co", "2h", 0.5, 0.5, 0.1666], ["Ir", "1d", 0.5, 0.5, 0.5]], "relaxed_in": "r²SCAN", "starting_structure": "a calculated one from the Alexandria database"}, "ground_state": {"method": "r²SCAN", "program": "our DFT code", "energy_above_hull_meV_per_atom": 22, "magnetic_order": "ferromagnetic"}, "run_times": {"this_property": ["Our DFT code, r²SCAN single point with Bader charges (6 atoms, 1,024 k-points, spin-polarised): 1.9 min on 4 vCPUs (Intel Xeon)."]}}